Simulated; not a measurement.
{"formula": "YMgFe2O6", "space_group": "P1", "property": "band gap", "method": {"name": "HSE06, without phonons or spin–orbit coupling", "program": "dft", "known_error": "In our tests on 44 magnetic insulators of 3d metals, HSE06 missed the measured gap, mostly an edge of absorption, by 0.7 eV on average, and was usually too wide."}, "notes": ["The least direct gap is taken within one spin.", "HSE06's band edges were sought on its k-mesh, at points where the ground state's bands lie at or near their edges, and where its own levels pointed to a narrower gap. So a place that symmetry doesn't fix is usually taken from those bands, and is only rough.", "HSE06 can hold up moments and open a false gap in a compound that is really a metal, as many with one d electron or a mixed valence are.", "Coordinates of k are in the reciprocal axes of the conventional cell.", "The remaining notes are on the crystal's structure and ground state.", "r²SCAN+U can choose the wrong magnetic order, or give one to a crystal that really has none."], "caution": "The crystal's structure or ground state is in some doubt; see the notes after the results.", "values": {"band_gap_eV": 1.31, "gap_type": "between opposite spins", "valence_top_at": "zone-boundary point k = (0.5, 0, 0)", "conduction_bottom_at": "zone-boundary point k = (0.5, 0.5, 0.5)", "least_direct_gap_eV": 1.63, "least_direct_gap_at": "near k = (0.31, −0.23, 0.46)", "sizes_of_the_largest_moments_within_atomic_spheres_μB": {"Fe": 3.94}}, "structure": {"cell": {"a": 5.161, "b": 5.55, "c": 7.369, "alpha": 88.8, "beta": 89.18, "gamma": 89.66}, "sites": [["Y", "1a", 0, 0, 0], ["Y", "1a", 0.5004, 0.3354, 0.4952], ["Mg", "1a", 0.4691, 0.4755, 0.9808], ["Mg", "1a", 0.9699, 0.8554, 0.4657], ["Fe", "1a", 0.484, 0.9091, 0.2484], ["Fe", "1a", 0.4872, 0.8931, 0.7437], ["Fe", "1a", 0.9845, 0.4334, 0.2452], ["Fe", "1a", 0.9886, 0.4416, 0.7528], ["O", "1a", 0.085, 0.4747, 0.5125], ["O", "1a", 0.1619, 0.7434, 0.2073], ["O", "1a", 0.1937, 0.7209, 0.8239], ["O", "1a", 0.2724, 0.2394, 0.8069], ["O", "1a", 0.3014, 0.246, 0.1893], ["O", "1a", 0.3493, 0.9484, 0.5106], ["O", "1a", 0.5877, 0.8663, 0.9908], ["O", "1a", 0.6677, 0.5765, 0.7044], ["O", "1a", 0.6819, 0.6269, 0.3197], ["O", "1a", 0.7794, 0.066, 0.6825], ["O", "1a", 0.794, 0.116, 0.3027], ["O", "1a", 0.8547, 0.3884, 0.9913]], "relaxed_in": "r²SCAN+U (U = 2.5 eV on Fe)", "starting_structure": "a guess, made by putting other elements into a known structure and scaling its cell"}, "ground_state": {"method": "r²SCAN+U", "program": "dft", "energy_above_hull_meV_per_atom": 83, "band_gap_eV": 0.46, "magnetic_order": "ferrimagnetic"}, "notes_on_the_results": {"notes": ["The valence top is in the spin of the negative moments, and the conduction bottom in the other.", "The remaining notes are on the crystal's structure and ground state.", "The crystal's relaxation began in space group Pmn2_1 with 20 atoms in the primitive cell, and didn't keep that symmetry.", "Its opposed Fe moments are equal, as in an antiferromagnet, and it counts as ferrimagnetic only because no symmetry relates their sites.", "Against the structure on which the magnetic orders were first compared, the lowest one's relaxation strains the crystal by up to 2.5% and shifts atoms by up to 0.28 Å."]}, "run_times": {"this_property": ["HSE06 single point with band energies (20 atoms, 32 k-points, bands at 6 k-points, spin-polarised): 1.8 min on 16 vCPUs (Intel Xeon)."]}}